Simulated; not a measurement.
{"step": "NH* → H* + N*", "face": "TiSi(210)", "about": "Part of a network of reactions for the thermal atomic layer deposition of TiSi on itself. The slab was cut from the crystal at rev-vdW-DF2's lattice (a = 6.520, b = 3.632, c = 4.994 Å), and is 8.2 Å thick, with its lowest 56% of atoms held and Si outermost. In rev-vdW-DF2 it had the lowest surface energy of 38 endings of 9 low-index faces that aren't polar, each in its smallest cell, at chemical potentials midway between those of the film's equilibria with its two neighbouring solids. In rev-vdW-DF2's tests of this slab with Cl, CO and an adatom, a finer k-mesh than the energies' moved an energy of adsorption by up to 0.005 eV (0.3%), a wider cell (where the site was the same) by 0.006 eV (0.4%), and more held layers by 0.03 eV (1.6%), where the percentages are of those energies' mean size.", "method": "Plane-wave PAW DFT in our DFT code. rev-vdW-DF2 made the structures and vibrations, from starts that learned potentials proposed, and r²SCAN+rVV10, optB88-vdW and RPBE are single points on those structures. optB88-vdW is close kin to rev-vdW-DF2, so their agreement shows little, and RPBE has no dispersion, so it binds large fragments too weakly. A star marks what is adsorbed. Each fragment is alone in its cell on a clean face, where a film that grows is crowded and rough. Energies are electronic, with no zero-point energy unless they say so. The slab is Ti32Si32, with its lowest 36 atoms held, in a cell of 0.97 nm² by 22.5 Å, with a dipole correction. Its k-mesh is 2×2 shifted for structures and 3×3 shifted for energies, which are extrapolated from a Gaussian smearing of 0.2 eV. Each energy had a search for lower electronic states. rev-vdW-DF2's also tested for a magnet, and the other methods have spin only where it found one. Wavenumbers are with the slab held still, so by the reduced mass the stretch of a bond to one of its atoms is too low, by up to about half where that atom is much the lighter. Reactants and products are each at their lowest found, and apart, from runs that aren't among those timed here. Atoms count as bonded within 1.22 times the sum of their covalent radii plus 0.1 Å, and hollows of different stacking aren't told apart.", "search": "The learned potential PET-MAD began 18 scans and 40 guesses with the bonds half made, and refined the lowest, which it also tried at 24 other places. Another learned potential climbed from 32 copies of the lowest tops. DFT tried 4 of the lowest paths, and a lower one may exist. Moves between sites and conformers are taken to be faster than the step. One calculator jumped between all these structures, which is the likely cause of any warning on its trajectory's energy.", "known_errors": ["Against 15 barriers of small molecules on Ru, Rh, Ir and NiAl, derived from measurements (three are those of functionals that match molecular beams, one of them RPBE), the mean absolute error was 0.41 eV (46% of the mean size) in rev-vdW-DF2, 0.50 (55%) in r²SCAN+rVV10, 0.35 (39%) in optB88-vdW and 0.16 (18%) in RPBE. On average rev-vdW-DF2 put the 7 from the gas 0.56 eV (77%) too low, the 5 splittings on the surface 0.29 eV (31%) too low and the 3 recombinations 0.28 eV (22%) too high. In rev-vdW-DF2, 29 differences between them of over 0.2 eV (0.87 on average) were 58% off, and 86% had the right sign. So rev-vdW-DF2 missed our pass mark (0.2 eV and 25%, with differences under 50% off and 85% right in sign). RPBE met it. Trends between faces are barely tested. No measured case had a halogen, a precursor or a large ligand, or was on Mo or a silicide.", "A random 162 steps were searched again on PET-MAD alone, about three times as hard and from another seed. In rev-vdW-DF2 its top was over 0.1 eV lower (about 14% of a typical barrier) in 24, and that much higher in 11. Only 10 of the lower ones were converged saddles that lead to the products, and those were at most 0.5 eV lower.", "As a test of the program alone, VASP made r²SCAN+rVV10 single points on the same structures for 1099 steps of smaller fragments without spin. Its barriers differed from our DFT code's by a mean 0.004 eV (0.6% of their mean size), and by at most 0.03."], "outcome": "The top is a saddle that was converged on DFT's forces, with a negative curvature along its mode. DFT relaxations from its two sides gave the structures before and after it. Those could stop at 0.05 eV/Å, so either may be a shelf and no true minimum.", "top_above_the_reactants_eV": {"rev-vdW-DF2": 1.5, "r²SCAN+rVV10": 1.65, "optB88-vdW": 1.54, "RPBE": 1.56, "range": "0.15 eV, 10% of their mean size (0.15 eV without RPBE)"}, "reaction_energy_eV": {"rev-vdW-DF2": 0.33, "r²SCAN+rVV10": 0.36, "optB88-vdW": 0.32, "RPBE": 0.41, "range": "0.09 eV, 25% of their mean size (0.04 eV without RPBE)", "signs": "agree"}, "rates": {"about": "By transition-state theory, at kT/h over the highest in free energy of the top and the two sides, with no tunnelling, diffusion or count of equivalent paths. Where two fragments meet, a constant is per site, and is to be multiplied by both coverages. The adsorbate's atoms vibrate harmonically on a rigid slab, with imaginary modes and those under 50 cm⁻¹ raised to that, which understates the entropy of what is loosely bound.", "°C": [200, 300, 400], "forward": {"rev-vdW-DF2_zero_point_change_to_the_top_eV": -0.18, "rev-vdW-DF2_prefactor_over_the_top_at_300_°C_per_s": "1.1e+13", "log10_rate_constant_per_s": {"rev-vdW-DF2": [-1.2, 1.4, 3.2], "r²SCAN+rVV10": [-2.7, 0.1, 2.1], "optB88-vdW": [-1.6, 1.0, 2.9], "RPBE": [-1.7, 0.9, 2.8], "range": [1.5, 1.3, 1.1], "range_without_RPBE": [1.5, 1.3, 1.1]}}, "backward": {"rev-vdW-DF2_zero_point_change_to_the_top_eV": -0.07, "rev-vdW-DF2_prefactor_over_the_top_at_300_°C_per_s": "1.5e+13", "log10_rate_constant_per_s": {"rev-vdW-DF2": [1.3, 3.4, 5.0], "r²SCAN+rVV10": [0.1, 2.5, 4.1], "optB88-vdW": [0.7, 3.0, 4.6], "RPBE": [1.6, 3.7, 5.2], "range": [1.5, 1.2, 1.1], "range_without_RPBE": [1.2, 0.9, 0.9]}}}, "in_rev-vdW-DF2": {"apart": {"NH*": "N to 1 Si and 2 Ti", "H*": "H to 1 Si and 2 Ti", "N*": "N to 1 Si and 2 Ti"}, "along_the_path": {"before": {"eV_against_the_top_on_the_structures_mesh": -1.52, "parting_N1–H2_Å": 1.02, "bonded": "N to 1 Si and 2 Ti"}, "top": {"eV_against_the_top_on_the_structures_mesh": 0.0, "parting_N1–H2_Å": 1.5, "bonded": "N to 1 Si and 2 Ti; H to 1 Ti"}, "after": {"eV_against_the_top_on_the_structures_mesh": -1.07, "parting_N1–H2_Å": 2.52, "bonded": "N to 1 Si and 2 Ti; H to 2 Ti"}}, "at_the_top": {"bonds_to_the_slab_Å": {"N1–Si(s)": [1.83], "N1–Ti(s)": [1.97, 2.0], "H2–Ti(s)": [1.83]}, "bader_charge_e": -1.62, "bader_charges_e": {"N1": -1.57, "H2": -0.05}, "work_function_eV": {"clean": 4.59, "with_it": 4.66}, "d_band_centre_of_the_bonded_atoms_when_clean_eV": 1.05, "largest_move_of_a_slab_atom_Å": 0.19, "wavenumbers_cm-1": "1334i 376 391 480 506 1418", "structure_Å": "N1 0.00 0.00 0.59; H2 0.30 -1.46 0.77; Ti(s) 1.14 -0.93 -0.77; Ti(s) -1.68 0.32 -0.38; Si(s) 0.52 1.68 0.09"}}, "run_times": ["a search for a fragment's poses with the learned potential PET-MAD (66 atoms): 127 s on 16 vCPUs (Intel Xeon).", "a search for a step's saddles with the learned potential PET-MAD (66 atoms): 617 s on 16 vCPUs (AMD EPYC).", "rev-vdW-DF2 search for a saddle and its ends in our DFT code, with the learned potential PET-MAD choosing the steps, 2 runs (66 atoms): 209 to 684 s each on 16 vCPUs (AMD EPYC, Intel Xeon).", "rev-vdW-DF2 relaxation of a slab in our DFT code (64 atoms): 52 s on 16 vCPUs (Intel Xeon).", "rev-vdW-DF2 single point on a slab in our DFT code, with a search for lower electronic states, 3 runs (64 to 66 atoms): 15 to 281 s each on 16 vCPUs (AMD EPYC, Intel Xeon).", "r²SCAN+rVV10 single point on a slab in our DFT code, with a search for lower electronic states, 2 runs (64 to 66 atoms): 88 to 273 s each on 16 vCPUs (AMD EPYC, Intel Xeon).", "optB88-vdW single point on a slab in our DFT code, with a search for lower electronic states, 2 runs (64 to 66 atoms): 37 to 40 s each on 16 vCPUs (Intel Xeon).", "RPBE single point on a slab in our DFT code, with a search for lower electronic states, 2 runs (64 to 66 atoms): 44 to 58 s each on 16 vCPUs (Intel Xeon).", "searches for saddles and their ends with a learned potential, and not DFT (66 atoms): 16 s on one shared H100.", "rev-vdW-DF2 force constants of an adsorbate by finite differences in our DFT code (66 atoms): 103 s on 16 vCPUs (AMD EPYC)."]}